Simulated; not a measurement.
{"formula": "Ca3Al3NbSi2O14", "space_group": "P321", "property": "surface energy and band edges", "of": {"face": "(1 0 -1 0)", "termination": "O, with Ca at 0.73 Å beneath it as cut"}, "method": {"name": "r²SCAN on a slab, with HSE06 for the band edges that are marked so", "program": "dft", "known_error": "In our tests on ten faces, ionisation energies were on average 0.4 eV off in HSE06 and 0.8 in r²SCAN, and up to 1.1 and 1.7 too low (MgO), and seven faces' affinities 0.3 and 0.4 eV off on average, and up to 0.9 and 1.2; the surface energy is untested."}, "notes": ["The band edges are the crystal's own, and leave out the face's states in the gap.", "The cut isn't flat, but goes round some atoms.", "The cut breaks 15.3 Ca–O (2.40 to 2.84 Å) and 5.1 Al–O (1.78 Å) bonds per nm², for the two new faces together.", "The slab is bare and stoichiometric. A learned potential (PET-OMat) chose its cut and starting positions, from which r²SCAN relaxed it, with its middle held. A reconstruction may have been missed.", "The remaining notes are on the crystal's structure and ground state.", "In a wide-gap oxide of Ti, V, Nb, Ta, Mo or W, the gap in r²SCAN is typically 0 to 15% below the measured edge of absorption, by our tests."], "structure": {"cell": {"a": 8.011, "c": 4.911}, "sites": [["Ca", "3e", 0.4232, 0, 0], ["Al", "3f", 0.7435, 0, 0.5], ["Nb", "1a", 0, 0, 0], ["Si", "2d", "1/3", "2/3", 0.4558], ["O", "2d", "1/3", "2/3", 0.7812], ["O", "6g", 0.0905, 0.2269, 0.7579], ["O", "6g", 0.155, 0.6835, 0.3197]], "relaxed_in": "r²SCAN", "starting_structure": "a calculated one from the Materials Cloud three-dimensional crystals database, as copied in the data set Massive Atomic Diversity", "slab": {"atoms": 69, "thickness_A": 20.8, "surface_cell": {"a": 4.91, "b": 8.01, "gamma": 90.0}}}, "values": {"surface_energy_J_per_m2": 1.12, "ionisation_energy_eV": 7.8, "electron_affinity_eV": 3.32, "ionisation_energy_hse06_eV": 8.59, "electron_affinity_hse06_eV": 2.99, "gap_at_face_eV": 3.38, "filled_surface_states_above_valence_top_eV": 1.1, "tensile_surface_stress_averaged_over_directions_N_per_m": -1.7, "outer_atoms_move_out_from_slab_middle_A": {"O": -0.1}}, "ground_state": {"method": "r²SCAN", "program": "dft", "energy_above_hull_meV_per_atom": 17, "magnetic_order": "none"}, "notes_on_the_results": {"notes": ["Relaxing forms new Al–O bonds of 1.85 Å in place of severed ones."]}, "run_times": {"this_property": ["The learned potential PET-OMat, first guess at the structure, which DFT may not use (23 atoms): 12 s on 4 vCPUs (Intel Xeon).", "The learned potential PET-OMat, screening and relaxations of candidate slabs, 5 runs (at most 128 atoms): from 2.2 min (1 face) to 14 min (13 faces) on 16 vCPUs, summing to 24 min.", "r²SCAN relaxation in a fixed cell, 6 runs (cell with vacuum): from 31 s (46 atoms, 8 k-points, 6 steps) to 2.3 min (138 atoms, 4 k-points, 9 steps) on 16 vCPUs (AMD EPYC), summing to 7.3 min.", "r²SCAN single point, 22 runs: from 22 s (23 atoms, 686 k-points) to 9.2 min (138 atoms, 36 k-points, cell with vacuum) on 16 vCPUs (AMD EPYC), summing to 60 min.", "r²SCAN single point, 7 runs: from 12 s (23 atoms, 45 k-points) to 52 s (23 atoms, 108 k-points) on 4 vCPUs (AMD EPYC), summing to 3.5 min.", "r²SCAN single point with band energies, 3 runs (cell with vacuum): from 73 s (69 atoms, 15 k-points, bands at 22 k-points) to 3.3 min (138 atoms, 9 k-points, bands at 14 k-points) on 16 vCPUs (AMD EPYC), summing to 7.4 min.", "r²SCAN single point with band energies, 2 runs (23 atoms, 36 k-points, bands at 1 k-point): 12 to 18 s each on 4 vCPUs (AMD EPYC).", "HSE06 single point with band energies (23 atoms, 36 k-points, bands at 5 k-points): 55 s on 16 vCPUs (Intel Xeon).", "HSE06 single point (46 atoms, 6 k-points, cell with vacuum): 5.7 min on 16 vCPUs (AMD EPYC).", "Together these used 28 vCPU-hours.", "These runs were for 7 cuts of its faces together."]}}